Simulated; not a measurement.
{"title": "Selective deposition: binding and first reactions of MoOCl₄ [tetrachlorooxomolybdenum] on bare Ru(0001)", "notation": "A star marks what is bound to the surface.", "series": [{"series": "Selective deposition: MoOCl₄ [tetrachlorooxomolybdenum] on each surface", "what_changes": "the surface"}, {"series": "Selective deposition: each precursor on bare Ru(0001)", "what_changes": "the precursor"}], "method": {"slab": "The slab was cut from the bulk crystal, with 4 atomic layers. The lowest 2 are held at the bulk's places. For this record DFT relaxed all but the 32 held atoms of the slab's 64 (Ru₆₄), in a periodic cell of 10.79 by 10.79 Å at 120° (1.01 nm²) that is 25 Å high.", "dft": "Plane-wave PAW DFT, with a cutoff of 540 eV (around which the plane waves fade out), a 3×3 mesh of k-points shifted from Γ by 0.5 and 0.5 of a step, Gaussian smearing of 0.2 eV and a dipole correction. Each gas is one molecule in a box, at the same cutoff. Structures were converged on r²SCAN+rVV10's own forces, to 0.03 eV/Å unless a doubt says otherwise, by our optimiser, in which a learned potential only chooses the next point. Each energy is then a single point with a search for lower electronic states, magnetic ones included. The values in optB88-vdW, rev-vdW-DF2 and RPBE are such single points on r²SCAN+rVV10's structures, and not those methods' own minima or saddles. RPBE has no dispersion term, so can put a state that dispersion binds, as it does a large adsorbed molecule, far too high.", "search_for_poses": "Poses of the whole molecule were proposed by the learned potential PET-MAD-S 1.6.0 and another learned potential, from 208 starts and by brief heating. DFT relaxed 10 of the lowest. The bound state is the lowest that stayed whole, of those and of the reactions' own starts, and a lower one may exist.", "search_for_reactions": "The sorts of reaction were chosen by rule, from the molecule's groups and the face's sites. Each was searched with the potential PET-MAD (PET-MAD-S 1.6, learned from r²SCAN without spin), with D3(BJ) added, from many docked starts at a few sites of each kind and from the lowest poses, by climbing from half-made bonds and by driving them. DFT followed the likeliest paths of the likeliest sorts, going by their tops and by how firmly their products are held. A product is its own path's, and a lower one may lie at another site. A saddle has a negative curvature in DFT, and was followed down on both sides. No barrier was searched for between the gas, the bound state and a path's own start. A lower path, or another reaction altogether, may exist.", "warnings": "The optimiser's points go through the program's interface for dynamics, which can warn of a trajectory's energy whenever the search jumps to an unrelated structure. A real change of electronic state at a given structure shows against its single point, and is then listed as a doubt.", "states": "All of these are r²SCAN+rVV10's, unless a key names another method. An atom's number is its place in the cell, and a bonded neighbour is any atom within about 1.3 times the sum of the covalent radii, which at a saddle can be a mere contact. Energies count from the surface before the step, with any arriving gas far away. An imaginary wavenumber is from DFT's curvature along a direction that the optimiser's model gave, so its size is a lower limit. Atoms' moments are Hirshfeld's. The dipole is the whole cell's, and is positive where its positive end is on top. Positions are those of the molecule and the atoms that hold it, with the vacuum along +z."}, "known_errors": ["This method's transition states missed our check against measurements: r²SCAN+rVV10 put 18 of 19, mostly of small molecules on silicon and metals, lower against the gas than experiments do, and was off by 0.38 eV on average (76% of their mean size, or 3.7 decades in a rate at 250 °C), and rev-vdW-DF2 by 0.30 eV (59%). A second check judged r²SCAN+rVV10's mean errors by pass marks that we fixed beforehand. Its measurements are mostly of small molecules, and its desorptions mostly of weakly bound ones, near 200 K. The 55 free-energy barriers to desorption from metals were 22% off, mostly too high, which passes, but is no better than guessing one value for all (rev-vdW-DF2 was 30% off, mostly too low, and misses). Without Au and Ag r²SCAN+rVV10's error is 32%, which would miss. The 31 on bare oxides and graphite were 18% off, which passes (rev-vdW-DF2 was 29% off, and misses). The 20 prefactors of desorption were 1.5 decades off, mostly too high, which only just passes, but is no better than guessing one value for all. The 16 free-energy barriers to a first reaction on metals were 26% off, mostly too low, which misses (rev-vdW-DF2 was 26% off, mostly too low, and misses). The 14 free-energy barriers to a layer's decomposition on metals were 51% off, mostly too high, which misses, and is no better than guessing one value for all (rev-vdW-DF2 was 50% off, and misses). The worst was four times too high, in a perfect layer that left its fragments no free site, and 3 more layers gave no value. The 10 chances that a precursor reacts at a collision were 4.2 decades off, too high in 8, which misses, and is no better than guessing one value for all (rev-vdW-DF2 was 4.0 decades off, too high in 8, and misses). About half of those references are our estimates from the dose that saturates a face, whereas the calculation is for its best site. The 12 chances that H₂ or CH₄ reacts at a collision with a metal were 1.6 decades off, too high in 12, which passes (rev-vdW-DF2 was 1.0 decades off, too high in 10, and passes). The 43 full layers' densities were 27% off, which misses. On metals the outcome was right for 42 of 43 molecules that react on heating, and 18 of 27 that leave whole, which misses. Another 5 of its slowest cases hadn't ended. No rate was checked for a precursor of Mo, Ru or Hf, on a native oxide, or for any precursor on a layer.", "In r²SCAN+rVV10, 39 bound states moved by 0.02 eV on average (1% of the binding), and by 0.2 eV at most. The tops of 34 fastest reactions moved by 0.11 eV (11% of the barrier): four were lower by 0.1 to 0.5 eV, and three were higher, the worst by 0.8 and 1.2 eV. Once a slower reaction's top fell by 0.5 eV, which made it the fastest. Both searches share their potentials and their rules for sites, so they can miss the same path.", "Outside the rates, energies are electronic ones, extrapolated to no smearing, with no zero-point, thermal or entropy terms and no spin–orbit coupling. They hold for this slab and coverage, and the slab's size wasn't varied for this case.", "The face is one ideal slab, without steps, defects or impurities other than any that its description names, and it carries one such molecule in each cell.", "These are calculated steps on ideal slabs, and no forecast of whether or where a film grows, even where the methods agree. A rule that we built on such steps called 22 of 50 published cases of selective deposition rightly (44%), where always saying “no selectivity” gets 25."], "binding": {"relaxed_poses_above_the_lowest_in_r²SCAN+rVV10_eV": "0.00 (it reacted), 0.35 (it reacted), 0.64 (it reacted), 0.64 (it reacted), 0.69 (it reacted), 0.69 (it reacted), 0.69 (it reacted), 0.70 (it reacted), 0.73 (it reacted), 1.71 (it reacted). These are the relaxations' own energies, before any search for a lower magnetic state."}, "reactions": [{"sort": "scission of its Mo–Cl bond", "equation": "MoOCl₄ → MoOCl₃* + Cl*", "reacting_bonds": {"where_the_path's_search_began": "with the molecule's Mo brought to a Ru atom bonded to nine Ru, and its Cl to a Ru atom bonded to nine Ru", "bonds_to_break": ["Mo65–Cl68"], "pairs_that_the_search_drew_together": ["Mo65–Ru51", "Cl68–Ru56"]}, "outcome": "No barrier was found along this path. DFT followed it downhill to the reacted state. It starts 0.97 eV below the reactants apart, with the gas's nearest atom 3.7 Å from one of the surface's.", "values": [{"quantity": "reaction energy with all the products on the surface, from the reactants apart", "eV": {"r²SCAN+rVV10": -5.67, "optB88-vdW": -4.83, "rev-vdW-DF2": -4.95, "RPBE": -2.75}, "agreement": "The slab's 3 methods with dispersion agree on the sign, and span 0.84 eV, or 15% of r²SCAN+rVV10's value. RPBE, without dispersion, has the same sign as r²SCAN+rVV10."}], "states": [{"state": "the path's start", "is": "no minimum, but the point from which DFT's free relaxation began, as the potential's search placed it", "energy_eV": -0.97, "lengths_Å": {"Mo65–Cl68": 2.32, "Mo65–Ru51": 4.75, "Cl68–Ru56": 5.77}}, {"state": "the path's end", "is": "a minimum", "energy_eV": -5.67, "lengths_Å": {"Mo65–Cl68": 4.11, "Mo65–Ru51": 2.91, "Cl68–Ru56": 5.85}, "bonded_neighbours_Å": {"Ru51": "Cl67 2.41, 9 Ru at 2.64 to 2.78, Mo65 2.91", "Ru56": "9 Ru at 2.53 to 2.74", "Mo65": "O66 1.68, Cl67 2.41, Cl70 2.45, Cl69 2.64, Ru63 2.44, Ru51 2.91, Ru52 3.03", "Cl68": "Ru61 2.42, Ru50 2.49, Ru62 2.50"}, "bader_charges_e": {"Ru51": 0.06, "Ru56": 0.0, "Mo65": 1.7, "Cl68": -0.47, "sum over the atoms from the gas": -1.12}, "work_function_eV": 5.12, "dipole_e_Å": 0.01, "other_bonds_since_the_reactants": "Ru50–Cl68, Ru51–Cl67, Ru52–Mo65, Ru52–Cl70, Ru59–Cl69, Ru61–Cl68, Ru62–Cl68, Ru63–Mo65 and 1 more formed"}], "positions_Å": {"the path's end": "Ru50 0.00 3.10 12.31; Ru51 -1.33 5.46 12.41; Ru52 -2.70 7.87 12.34; Ru56 0.03 7.81 12.30; Ru59 -6.70 5.46 12.34; Ru61 -1.36 0.78 12.30; Ru62 -2.71 3.08 12.32; Ru63 -4.07 5.41 12.27; Ru64 -5.42 7.77 12.30; Mo65 -3.27 5.85 14.53; O66 -3.75 4.55 15.47; Cl67 -0.89 5.66 14.77; Cl68 -1.33 2.24 14.23; Cl69 -5.80 6.63 14.47; Cl70 -2.90 8.26 14.76"}}, {"sort": "scission of its Mo–O bond", "equation": "MoOCl₄ → MoCl₄* + O*", "reacting_bonds": {"where_the_path's_search_began": "over one Ru atom", "bonds_to_break": ["Mo65–O66"], "pairs_that_the_search_drew_together": ["Mo65–Ru55", "O66–Ru55"]}, "outcome": "One saddle was found on the path. Another proposed path has a saddle 0.14 eV lower in r²SCAN+rVV10, but was passed over, as its product was poorer or its other stages higher or not found. The product has a lower form, which a learned potential found and DFT relaxed, and the way to it wasn't calculated. The reaction energy is that form's.", "values": [{"quantity": "energy of the highest saddle, from the reactants apart", "eV": {"r²SCAN+rVV10": -4.7, "optB88-vdW": -3.81, "rev-vdW-DF2": -3.88, "RPBE": -1.73}, "agreement": "The slab's 3 methods with dispersion agree on the sign, and span 0.89 eV, or 19% of r²SCAN+rVV10's value. RPBE, without dispersion, has the same sign as r²SCAN+rVV10."}, {"quantity": "largest rise to a saddle on the path itself", "definition": "The energy of the saddle less that of the path's start.", "eV": {"r²SCAN+rVV10": 0.18, "optB88-vdW": 0.16, "rev-vdW-DF2": 0.16, "RPBE": 0.16}, "agreement": "The slab's 3 methods with dispersion span 0.02 eV, or 11% of r²SCAN+rVV10's value."}, {"quantity": "reaction energy with all the products on the surface, from the reactants apart", "eV": {"r²SCAN+rVV10": -5.52, "optB88-vdW": -4.46, "rev-vdW-DF2": -4.53, "RPBE": -2.14}, "agreement": "The slab's 3 methods with dispersion agree on the sign, and span 1.06 eV, or 19% of r²SCAN+rVV10's value. RPBE, without dispersion, has the same sign as r²SCAN+rVV10."}], "states": [{"state": "the saddle", "is": "a saddle", "energy_eV": -4.7, "lengths_Å": {"Mo65–O66": 2.71, "Mo65–Ru55": 2.37, "O66–Ru55": 2.03}, "imaginary_wavenumber_per_cm": 49, "bonded_neighbours_Å": {"Ru55": "O66 2.03, Mo65 2.37, 9 Ru at 2.61 to 2.79", "Mo65": "Cl68 2.30, Cl69 2.36, Cl67 2.43, Cl70 2.54, Ru55 2.37, Ru51 2.86, Ru50 3.17", "O66": "Ru59 1.99, Ru60 1.99, Ru55 2.03"}, "bader_charges_e": {"Ru55": 0.1, "Mo65": 1.52, "O66": -0.93, "sum over the atoms from the gas": -1.45}, "moments_muB": {"cell": 0.66, "Ru55": -0.14, "Mo65": 1.13, "O66": 0.0}, "work_function_eV": 5.45, "dipole_e_Å": -0.17, "other_bonds_since_the_reactants": "Ru50–Mo65, Ru50–Cl70, Ru51–Mo65, Ru51–Cl69, Ru54–Cl70, Ru56–Cl67, Ru59–O66 and Ru60–O66 formed"}, {"state": "the settled product", "bonded_neighbours_Å": {"Ru55": "O66 2.01, 9 Ru at 2.59 to 2.86, Cl67 2.69", "Mo65": "Ru50 2.19, Cl69 2.43, Cl68 2.43, Cl67 2.46, Cl70 2.48", "O66": "Ru60 1.96, Ru59 1.97, Ru55 2.01"}, "bader_charges_e": {"Ru55": 0.32, "Mo65": 1.34, "O66": -0.9}, "moments_muB": {"cell": 0.98, "Ru55": 0.01, "Mo65": 1.09, "O66": 0.0}, "work_function_eV": 4.87, "dipole_e_Å": 0.14}]}], "rates": {"about": "Rates are by transition-state theory, from each named method's energies on r²SCAN+rVV10's structures, with a value for each temperature. The spread is the range of the methods' logarithms. rev-vdW-DF2 and optB88-vdW are close kin, so their agreement shows little. Gases are ideal, with their translation, rigid rotation, symmetry number and spin. Calculated vibrations are r²SCAN+rVV10's harmonic ones, of the whole molecule and of the surface's light atoms that it engages. A small imaginary one counts as real, and any under 50 cm⁻¹ is raised to that. Estimated vibrations come from a rule of ours, which turns a gas's rigid motions into soft vibrations and is fitted to calculated ones, so their prefactors are only typical ones. On 919 calculated states, most of them outside that fit, it misses the free energy's thermal part by 12% on average (about 13-fold in a rate at 280 °C), and by far more with bulky ligands, so it's shifted to match a like calculated state where there is one. Every site is taken to cover 0.2 nm², to match the calculated one, to ignore its neighbours and to trap each molecule that strikes it while it's empty. Desorption follows from that by detailed balance. “At once” marks a constant over kT/h, about 10¹³ s⁻¹, where this theory fails and no spread is given. A reaction's rate is how fast an unreacted site is converted for good, if that were its only reaction. A product can fall back until its by-product leaves, or until a further step uses it up, which is assumed to take a second. Only the time that a site spends unreacted is counted, so a rate can exceed that step's. The rate includes the wait for a molecule, so it can't exceed the collisions, and methods that all reach that limit may still differ on the barrier. Tunnelling, other conformers and a weakly bound molecule's free gliding are left out, so the spread isn't the whole error. These are single steps on an ideal face, and not rates of growth.", "celsius": [150, 250, 350, 450], "gas_pressure_Pa": 10, "log10_collisions_with_a_site_per_second": [4.2, 4.2, 4.1, 4.1], "reactions": [{"equation": "MoOCl₄ → MoOCl₃* + Cl*", "note": "No barrier was found on the path to its product, so its rate is an upper limit.", "vibrations": "calculated", "log10_chance_that_a_colliding_molecule_reacts_before_it_leaves": {"r²SCAN+rVV10": [0.0, 0.0, 0.0, 0.0], "rev-vdW-DF2": [0.0, 0.0, 0.0, 0.0], "optB88-vdW": [0.0, 0.0, 0.0, 0.0], "spread": [0.0, 0.0, 0.0, 0.0]}, "log10_rate_per_site_per_second_if_it_were_the_only_reaction": {"r²SCAN+rVV10": [4.2, 4.2, 4.1, 4.1], "rev-vdW-DF2": [4.2, 4.2, 4.1, 4.1], "optB88-vdW": [4.2, 4.2, 4.1, 4.1], "spread": [0.0, 0.0, 0.0, 0.0]}}, {"equation": "MoOCl₄ → MoCl₄* + O*", "vibrations": "estimated", "log10_rate_per_site_per_second_if_it_were_the_only_reaction": {"r²SCAN+rVV10": [4.2, 4.2, 4.1, 4.1], "rev-vdW-DF2": [4.2, 4.2, 4.1, 4.1], "optB88-vdW": [4.2, 4.2, 4.1, 4.1], "spread": [0.0, 0.0, 0.0, 0.0]}}]}, "run_times": ["placing of the adsorbate's starts, by geometry alone: 2 s on 4 vCPUs (AMD EPYC).", "relaxations with a learned potential, and not DFT, 2 runs (70 atoms): 2 to 33 s each on one shared H100.", "anneals by molecular dynamics, and relaxations with a learned potential, and not DFT, 3 runs (70 atoms): 39 to 80 s each on one shared H100.", "search for poses with the learned potential PET-MAD-S 1.6.0 and D3 (70 atoms): 889 s on 16 vCPUs (AMD EPYC).", "r²SCAN+rVV10 relaxation, with the learned potential PET-MAD choosing the steps, 12 runs (64 to 70 atoms): 88 to 1,621 s each on 16 vCPUs (AMD EPYC, Intel Xeon).", "r²SCAN+rVV10 single point, with a search for lower electronic states, 7 runs (64 to 70 atoms): 602 to 1,550 s each on 16 vCPUs (AMD EPYC, Intel Xeon).", "r²SCAN+rVV10 relaxation of a molecule in the DFT code, with the learned potential PET-MAD choosing the steps (6 atoms): 19 s on 8 vCPUs (AMD EPYC).", "r²SCAN+rVV10 single point of a molecule in the DFT code, with a search for lower electronic states (6 atoms): 23 s on 8 vCPUs (AMD EPYC).", "search for the step's paths with the learned potential PET-MAD and D3(BJ), 2 runs (70 atoms): 1,588 to 3,367 s each on 16 vCPUs (AMD EPYC).", "r²SCAN+rVV10 search for saddles and their ends in the DFT code, with the learned potential PET-MAD choosing the steps, 2 runs (70 atoms): 5,499 to 25,976 s each on 16 vCPUs (AMD EPYC).", "r²SCAN+rVV10 search for saddles and their ends in the DFT code, with the learned potential PET-MAD choosing the steps, 2 runs (70 atoms): 22,942 to 50,999 s each on 32 vCPUs (Intel Xeon).", "r²SCAN+rVV10 single point, with a search for lower electronic states, 6 runs (70 atoms): 308 to 1,282 s each on 32 vCPUs (AMD EPYC, Intel Xeon).", "rev-vdW-DF2 single point of a molecule in the DFT code, with a search for lower electronic states (6 atoms): 56 s on 8 vCPUs (Intel Xeon).", "optB88-vdW single point of a molecule in the DFT code, with a search for lower electronic states (6 atoms): 19 s on 8 vCPUs (AMD EPYC).", "RPBE single point of a molecule in the DFT code, with a search for lower electronic states (6 atoms): 34 s on 8 vCPUs (Intel Xeon).", "rev-vdW-DF2 single point, with a search for lower electronic states, 2 runs (64 to 70 atoms): 298 to 382 s each on 16 vCPUs (AMD EPYC, Intel Xeon).", "optB88-vdW single point, with a search for lower electronic states, 2 runs (64 to 70 atoms): 277 to 614 s each on 16 vCPUs (AMD EPYC, Intel Xeon).", "RPBE single point, with a search for lower electronic states, 2 runs (64 to 70 atoms): 207 to 574 s each on 16 vCPUs (AMD EPYC, Intel Xeon).", "r²SCAN+rVV10 relaxation, with the learned potential PET-MAD choosing the steps (70 atoms): 617 s on 32 vCPUs (Intel Xeon).", "rev-vdW-DF2 single point, with a search for lower electronic states (70 atoms): 405 s on 32 vCPUs (Intel Xeon).", "optB88-vdW single point, with a search for lower electronic states (70 atoms): 427 s on 32 vCPUs (Intel Xeon).", "RPBE single point, with a search for lower electronic states (70 atoms): 263 s on 32 vCPUs (AMD EPYC).", "rev-vdW-DF2 single points on 3 structures in the DFT code, with a search for lower electronic states (70 atoms): 1,732 s on 32 vCPUs (Intel Xeon).", "optB88-vdW single points on 3 structures in the DFT code, with a search for lower electronic states (70 atoms): 402 s on 32 vCPUs (AMD EPYC).", "RPBE single points on 3 structures in the DFT code, with a search for lower electronic states (70 atoms): 417 s on 32 vCPUs (AMD EPYC).", "r²SCAN+rVV10 force constants by finite differences in the DFT code (70 atoms): 1,199 s on 16 vCPUs (AMD EPYC).", "r²SCAN+rVV10 force constants by finite differences in the DFT code (6 atoms): 155 s on 8 vCPUs (AMD EPYC)."]}